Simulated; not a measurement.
{"formula": "K2SeBr6", "space_group": "P4/mnc", "property": "point defect", "of": {"defect": "S on Br's site", "site": ["Br", "4e", 0, 0, 0.2403]}, "method": {"name": "HSE06 supercell at one k-point, with the atoms held where r²SCAN+rVV10 left them after a search in PBEsol, and corrected for its size", "program": "VASP 6.6.1, with our DFT code for the band gap and the permittivities, our DFT code for the step to the valence-band top, and pydefect 0.10.1 for the correction", "known_error": "Only two deep acceptors' levels were checked, which were 0.06 and 0.13 eV deeper than measured; it binds localised holes less deeply than our study in r²SCAN, by up to 2 eV in the widest gaps. Any check of this hybrid's levels against measurement, here or in the notes, used r²SCAN's step from the supercell's highest filled level to the valence-band top. None was repeated with the hybrid's own step, which is used here. That step is calculated in our DFT code, and is taken to be the same in VASP."}, "notes": ["Charges from +1 to −1 were calculated, in a supercell of 54 atoms whose images lie 10.1 Å apart. There, at one mean-value k-point, away from Γ, VASP relaxed 13 defect structures with PBEsol, and then, with r²SCAN+rVV10, the best at each charge that the defect held. A relaxation stops, often at its first step in the second functional, once it is predicted to gain under 4 meV more in the first or 8 meV in the second, and that gain is counted. One that runs out of steps may have up to 50 meV left. The size correction (after Kumagai and Oba) uses a static permittivity of 7.9 to 10.6 by axis. Of two sites it is on the one that is lowest at a charge of −1, by 0.02 eV in PBEsol. Its other charges were started only there, and on another site its levels may differ.", "Only the nearest neighbours are listed, so longer bonds may be left out.", "The remaining notes are on the crystal's structure and ground state.", "The gap of a halide in r²SCAN+rVV10 is typically 25 to 35% too narrow, by our tests."], "caution": "Some of these results are doubtful; see the notes after them.", "structure": {"cell": {"a": 7.163, "c": 10.763}, "sites": [["K", "4d", 0, 0.5, 0.25], ["Se", "2a", 0, 0, 0], ["Br", "4e", 0, 0, 0.2403], ["Br", "8h", 0.2053, 0.2957, 0]], "relaxed_in": "r²SCAN+rVV10", "starting_structure": "a calculated one from the Materials Cloud three-dimensional crystals database, as copied in the data set Massive Atomic Diversity"}, "values": {"host_band_gap_eV": 2.48, "stable_charges": [1, -1], "transition_levels": [{"charges": "+1/-1", "above_valence_band_eV": 0.94, "below_conduction_band_eV": 1.54}]}, "ground_state": {"method": "r²SCAN+rVV10", "program": "our DFT code", "energy_above_hull_meV_per_atom": 0, "magnetic_order": "none"}, "notes_on_the_results": {"notes": ["VASP then ran HSE06 on four of the defect's structures and on the perfect cell, with the atoms held. Those are the states that were stable in r²SCAN or might become so, and the hybrid hasn't tested any other charge. The valence-band top is the perfect cell's highest level, moved by HSE06's own step from its k-point to the true top, and the gap of 2.5 eV is HSE06's by our DFT code. The step from the perfect cell's highest filled level to the valence-band top is 0.17 eV, by two HSE06 runs in our DFT code on r²SCAN+rVV10's structures: the perfect supercell at its one k-point, and the crystal's own cell on a k-mesh. Having only one k-point shifts that level, usually downwards through the exact exchange, and counting the step from it cancels that error.", "As the Fermi level rises through the gap, the defect's charge goes from +1 to −1. (+1/−1) lies 0.94 eV above the valence-band top and 1.54 eV below the conduction-band bottom. It takes more than one electron at once (negative U), and there the charge 0 lies 0.20 eV higher.", "Counting from the valence-band top, the study from r²SCAN+rVV10's energies, in the same gap, has (+1/0) unsettled at 0.43 eV; (0/−1) at 1.15 eV. That study's energy at a charge of 0 isn't plain r²SCAN's, whose self-interaction tends to spread a carrier. The trapped hole's energy is taken from its orbital, as calculated in the same structure without that carrier.", "At a charge of −1, it has 1 Se at 2.12 Å and 4 K at 3.44 to 3.48 Å, where Br had 1 Se at 2.59 Å and 4 K at 3.58 Å. At a charge of +1, it has 1 Br at 2.23 Å, 1 Se at 2.42 Å and 2 K at 3.35 to 3.52 Å, where Br had 1 Se at 2.59 Å and 4 K at 3.58 Å (of which 2 K are now 4.29 to 4.65 Å away), and lies 0.9 Å off the site, and one Br atom has moved 1.0 Å off its site.", "With self-interaction taken out, the study in r²SCAN traps a hole 1.15 eV from the valence-band top, at a charge of 0. Methods can differ by half an eV or more on such a carrier, even on one structure.", "At a charge of +1 and 0 at least one starting structure didn't settle, or rearranged the whole cell, and is left out.", "HSE06 often makes so wide a gap too narrow, by a few tenths of an eV or, in the widest, by over 2 eV, so levels may lie further from one edge or both than is given, and one just inside the true gap may be missed.", "Another form of this crystal is 2 meV per atom lower, so this one may be unstable to a distortion that this supercell can't hold."]}, "run_times": {"this_property": ["Our DFT code, r²SCAN single point, 2 runs (18 atoms): 12 s (36 k-points) and 15 s (72 k-points) on 4 vCPUs (AMD EPYC).", "Our DFT code, r²SCAN single point with band energies (18 atoms, 36 k-points, bands at 30 k-points): 11 s on 16 vCPUs (AMD EPYC).", "Our DFT code, r²SCAN single point with band energies (18 atoms, 36 k-points, bands at 13 k-points): 17 s on 4 vCPUs (AMD EPYC).", "Our DFT code, HSE06 single point (18 atoms, 32 k-points): 50 s on 32 vCPUs (Intel Xeon).", "Our DFT code, r²SCAN single point with band energies (18 atoms, 32 k-points, bands at 4 k-points): 13 s on 4 vCPUs (Intel Xeon).", "Our DFT code, r²SCAN DFPT Γ-point phonons, permittivity and Born charges with their ground state (18 atoms, 36 k-points, further k-points of its own for the field's response): 88 s on 16 vCPUs (Intel Xeon).", "pydefect, finite-size charge corrections, 23 runs: 2 to 4 s each on 4 vCPUs (AMD EPYC), summing to 59 s.", "Our DFT code, HSE06 single point of the perfect supercell for the step to the valence-band top (54 atoms, 1 k-point): 12 s on 16 vCPUs (Intel Xeon).", "Our DFT code, HSE06 single point with band edges for the step to the valence-band top (18 atoms, 48 k-points): 12 s on 16 vCPUs (Intel Xeon).", "Its runs, timed or not, include those on the perfect crystal, and the semilocal search for the defect's structures."]}}